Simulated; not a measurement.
{"formula": "Sr3N2", "space_group": "R-3c", "property": "elastic stiffness", "method": {"name": "r²SCAN, from the stresses under strains of about 1% with the atoms relaxed, at 0 K", "program": "dft", "known_error": "In our tests of r²SCAN on semiconductors and insulators without moments, the bulk modulus was typically 6% from the measured one (167 crystals), and the shear modulus 4%, mostly too high (57)."}, "notes": ["The constants are the independent ones, in Voigt's notation, with x along a and y in the plane of a and b.", "The first three moduli are a polycrystal's, as Hill's means of Reuss's and Voigt's bounds, and they give the sound speeds and the Debye temperature. The hydrostatic bulk modulus is a single crystal's, in the limit of zero pressure. The minimum conductivity is Cahill's estimate of what vibrations alone would carry in the same solid fully disordered, at high temperature, and isn't the crystal's.", "An elastically stable crystal can still have unstable vibrations."], "structure": {"cell": {"a": 6.627, "c": 17.766}, "sites": [["Sr", "18e", 0.299, 0, 0.25], ["N", "12c", 0, 0, 0.1461]], "relaxed_in": "r²SCAN", "starting_structure": "a calculated one from the Alexandria database"}, "values": {"bulk_modulus_GPa": 58.1, "shear_modulus_GPa": 27.1, "young_modulus_GPa": 70.3, "poisson_ratio": 0.3, "elastically_stable": true, "elastic_constants_GPa": {"C11": 103, "C12": 50.4, "C13": 32.9, "C33": 89.5, "C44": 25.7, "C14": 3.9}, "density_g_per_cm3": 4.29, "hydrostatic_bulk_modulus_GPa": 57.6, "bulk_modulus_bounds_GPa": [57.6, 58.7], "shear_modulus_bounds_GPa": [26.6, 27.5], "universal_anisotropy_index": 0.19, "bulk_over_shear_modulus": 2.15, "young_moduli_along_x_y_z_GPa": [73.7, 73.7, 75.4], "linear_compressibilities_along_x_y_z_per_TPa": [4.89, 4.89, 7.58], "longitudinal_sound_speed_km_per_s": 4.69, "transverse_sound_speed_km_per_s": 2.51, "mean_sound_speed_km_per_s": 2.81, "debye_temperature_K": 296, "minimum_lattice_thermal_conductivity_W_per_m_K": 0.68}, "ground_state": {"method": "r²SCAN", "program": "dft", "energy_above_hull_meV_per_atom": 37, "magnetic_order": "none"}, "notes_on_the_results": {"notes": ["The remaining notes are on the crystal's structure and ground state.", "Another structure of this formula, one from the Materials Project in space group Ia-3, lies 17 meV per atom below the crystal.", "At its size, the gap in r²SCAN is typically 20 to 40% too narrow, by our tests, and can be under half the real one."]}, "run_times": {"this_property": ["r²SCAN relaxation in a fixed cell for the elastic constants, 4 runs (10 atoms, 320 k-points): from 10 s (3 steps) to 12 s (4 steps) on 16 vCPUs (AMD EPYC), summing to 43 s."]}}